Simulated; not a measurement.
{"formula": "Bi", "space_group": "Cmce", "property": "surface energy and work function", "of": {"face": "(0 0 1)", "termination": "Bi, with 2 Bi at 1.04 Å beneath it as cut"}, "method": {"name": "r²SCAN+rVV10 on a slab", "program": "dft"}, "notes": ["The cut breaks 26.0 Bi–Bi (3.39 to 3.54 Å) bonds per nm², for the two new faces together.", "The slab is bare and stoichiometric. A learned potential (PET-OMat) chose its cut and starting positions, from which r²SCAN+rVV10 relaxed it.", "The values leave out spin–orbit coupling."], "caution": "Some of these results are doubtful; see the notes after them.", "values": {"surface_energy_J_per_m2": null, "work_function_eV": null}, "structure": {"cell": {"a": 11.598, "b": 6.644, "c": 6.58}, "sites": [["Bi", "8d", 0.1999, 0, 0], ["Bi", "8f", 0, 0.1873, 0.3422]], "relaxed_in": "r²SCAN+rVV10", "starting_structure": "a calculated one from the Materials Project", "slab": {"atoms": 16, "thickness_A": 13.2, "surface_cell": {"a": 6.68, "b": 6.68, "gamma": 120.4}}}, "ground_state": {"method": "r²SCAN+rVV10", "program": "dft", "energy_above_hull_meV_per_atom": 123, "magnetic_order": "none"}, "notes_on_the_results": {"notes": ["More than 3.5 Å below the face, neighbouring atoms move 2.3 Å against each other as the slab relaxes, so it may no longer be a piece of this crystal. So its figures are unreliable, and none is given as a value.", "The remaining notes are on the crystal's structure and ground state.", "Started from a learned potential's guess instead, DFT relaxes the crystal into another form, with space group Fmmm and 33.08 Å³ per atom, which is 44 meV per atom lower.", "The crystal lies 123 meV per atom above another structure of this formula, a measured one (COD 9009658) in space group R-3m."], "on_the_method": {"known_error": "None applies, since it gives no value."}}, "run_times": {"this_property": ["The learned potential PET-OMat, first guess at the structure, which DFT may not use (8 atoms): 10 s on 4 vCPUs (AMD EPYC).", "The learned potential PET-OMat, screening and relaxations of candidate slabs, 3 runs (at most 112 atoms): from 45 s (1 face) to 6.1 min (12 faces) on 16 vCPUs (AMD EPYC), summing to 8.4 min.", "r²SCAN+rVV10 relaxation in a fixed cell, 6 runs (cell with vacuum): from 25 s (16 atoms, 36 k-points, 7 steps) to 3.9 min (32 atoms, 18 k-points, 17 steps) on 16 vCPUs, summing to 8.8 min.", "r²SCAN+rVV10 single point, 9 runs: from 17 s (8 atoms, 810 k-points) to 58 s (8 atoms, 1,035 k-points) on 16 vCPUs (Intel Xeon), summing to 6.5 min.", "Together these used 6.3 vCPU-hours.", "These runs were for 6 cuts of its faces together."]}}